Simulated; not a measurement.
{"formula": "Mg3Pd4Bi", "space_group": "R-3m", "property": "plasma frequency and Fermi velocity", "method": {"name": "r²SCAN", "program": "The DFT code and BoltzTraP2 26.3.1", "known_error": "In our tests on 28 metals, its plasma frequencies missed the measured ones by 13% in the median and were mostly too high, most of all in the magnets Fe and FeSn, at 1.7 and 2.6 times the measured."}, "notes": ["BoltzTraP2 interpolated the bands from 396 irreducible k-points. The sums over the Fermi surface are at 300 K, without spin–orbit coupling. The plasma frequency is Drude's, unscreened. All electrons are taken to have one mean free path λ, which isn't calculated. Correlations that make electrons heavier are left out."], "values": {"plasma_frequency_eV": 4.9, "rms_fermi_velocity_1e5_m_per_s": 7.32, "resistivity_times_mean_free_path_1e-16_ohm_m2": 16.0, "lowest_plasma_frequency_eV": 4.29, "highest_plasma_frequency_eV": 5.18, "resistivity_times_mean_free_path_along_best_axis_1e-16_ohm_m2": 14.5, "resistivity_times_mean_free_path_along_worst_axis_1e-16_ohm_m2": 20.5}, "structure": {"cell": {"a": 4.556, "c": 22.742}, "sites": [["Mg", "3a", 0, 0, 0], ["Mg", "6c", 0, 0, 0.2538], ["Pd", "6c", 0, 0, 0.1183], ["Pd", "6c", 0, 0, 0.372], ["Bi", "3b", 0, 0, 0.5]], "relaxed_in": "r²SCAN", "starting_structure": "a calculated one from the Alexandria database"}, "ground_state": {"method": "r²SCAN", "program": "dft", "energy_above_hull_meV_per_atom": 29, "magnetic_order": "none"}, "notes_on_the_results": {"notes": ["The plasma frequency is 5.18 eV in the ab plane and 4.29 along c, with a root mean square of 4.90. On their own k-mesh, these sums have 0.29 states per eV and atom at the Fermi level.", "The resistivity times λ is 14.5 × 10⁻¹⁶ Ω m² in the ab plane and 20.5 along c, with a harmonic mean of 16.0."]}, "run_times": {"this_property": ["r²SCAN single point with band energies (8 atoms, 392 k-points, bands at 58 k-points): 15 s on 4 vCPUs (AMD EPYC).", "r²SCAN single point with band energies, 4 runs (8 atoms, 392 k-points): from 6 s (bands at 169 k-points) to 14 s (bands at 320 k-points) on 16 vCPUs (AMD EPYC), summing to 44 s.", "BoltzTraP2, band interpolation and Boltzmann transport, 3 runs (8 atoms, 5 bands): from 7 s (58 irreducible k-points) to 10 s (396 irreducible k-points) on 4 vCPUs (AMD EPYC), summing to 27 s.", "Together these used 15 vCPU-minutes."]}}